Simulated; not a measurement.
{"formula": "V3IrPt2", "space_group": "Imma", "property": "plasma frequency and Fermi velocity", "method": {"name": "r²SCAN", "program": "The DFT code and BoltzTraP2 26.3.1", "known_error": "In our tests on 28 metals, its plasma frequencies missed the measured ones by 13% in the median and were mostly too high, most of all in the magnets Fe and FeSn, at 1.7 and 2.6 times the measured."}, "notes": ["BoltzTraP2 interpolated the bands from 1319 irreducible k-points. The sums over the Fermi surface are at 300 K, without spin–orbit coupling. The plasma frequency is Drude's, unscreened. All electrons are taken to have one mean free path λ, which isn't calculated. Correlations that make electrons heavier are left out.", "These are the figures of the magnetic order that is given, and can change much with that order.", "The remaining notes are on the crystal's structure and ground state.", "r²SCAN can give a metal moments that are too large, or that the real one lacks, and can choose the wrong order."], "values": {"plasma_frequency_eV": 3.95, "rms_fermi_velocity_1e5_m_per_s": 3.74, "resistivity_times_mean_free_path_1e-16_ohm_m2": 12.8, "lowest_plasma_frequency_eV": 3.12, "highest_plasma_frequency_eV": 4.49, "resistivity_times_mean_free_path_along_best_axis_1e-16_ohm_m2": 9.61, "resistivity_times_mean_free_path_along_worst_axis_1e-16_ohm_m2": 20.8, "spin_polarisation_of_current_percent": -6}, "structure": {"cell": {"a": 3.843, "b": 7.59, "c": 11.521}, "sites": [["V", "4a", 0, 0, 0], ["V", "8h", 0, 0.0075, 0.3314], ["Ir", "4e", 0, 0.25, 0.1657], ["Pt", "4e", 0, 0.25, 0.5021], ["Pt", "4e", 0, 0.25, 0.8322]], "relaxed_in": "r²SCAN", "starting_structure": "a calculated one from the Alexandria database"}, "ground_state": {"method": "r²SCAN", "program": "dft", "energy_above_hull_meV_per_atom": 32, "magnetic_order": "ferrimagnetic", "kind_of_order_is_decided_in_this_method": false}, "notes_on_the_results": {"notes": ["The plasma frequency is 4.49 eV along a, 4.11 along b and 3.12 along c, with a root mean square of 3.95.", "The resistivity times λ is 9.61 × 10⁻¹⁶ Ω m² along a, 12.1 along b and 20.8 along c, with a harmonic mean of 12.8.", "The mean plasma frequency is 2.71 eV for the majority spin and 2.87 eV for the minority spin, which add in squares. In these sums the two spins have 0.29 and 0.31 states per eV and atom, with root-mean-square velocities of 3.71 and 3.77 × 10⁵ m/s. With one relaxation time, the current's spin polarisation is 6%, in favour of the minority spin."]}, "run_times": {"this_property": ["r²SCAN single point with band energies, 9 runs (12 atoms, 540 k-points, spin-polarised): from 26 s (bands at 78 k-points) to 61 s (bands at 524 k-points) on 16 vCPUs (AMD EPYC), summing to 7.2 min.", "BoltzTraP2, band interpolation and Boltzmann transport, 4 runs (12 atoms, 19 bands): from 7 s (78 irreducible k-points) to 17 s (1,319 irreducible k-points) on 4 vCPUs (AMD EPYC), summing to 41 s.", "Together these used 2.0 vCPU-hours."]}}